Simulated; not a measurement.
{"formula": "LiGdSeS", "space_group": "R3m", "property": "effective masses", "method": {"name": "r²SCAN without spin–orbit coupling or phonons, as the bare bands' conductivity masses, averaged over each edge's carriers at 300 K", "program": "The DFT code and BoltzTraP2 26.3.1", "known_error": "We have no test on magnets, whose masses depend strongly on the functional."}, "notes": ["A carrier's mass is the harmonic mean over directions.", "The distance to the next band is the least at one k-point, among the states within 0.1 eV of the edge.", "The masses are averaged over magnetic domains.", "Spin–orbit coupling on its heavy atoms can change the masses markedly.", "The moments are held in their order, which a real crystal may have lost at 300 K. Another order, even of nearly the same energy, can halve or double a heavy mass.", "The magnetic cell is 4 times as large as the crystal's primitive cell. That folds the bands, so the next band can be the same one, brought from another wavevector.", "The remaining notes are on the crystal's structure and ground state.", "The gap in r²SCAN is typically 20 to 30% too narrow, by our tests.", "r²SCAN can choose the wrong magnetic order, or give one to a crystal that really has none."], "values": {"electron_mass_mₑ": 0.58, "electron_masses_by_direction_mₑ": {"in the ab plane": 0.57, "along c": 0.6}, "electron_density_of_states_mass_mₑ": 1.3, "effective_density_of_conduction_states_at_300_K_per_cm3": 3.8e+19, "distance_to_the_next_conduction_band_of_its_spin_eV": 0.0, "hole_mass_mₑ": 1.0, "hole_masses_by_direction_mₑ": {"in the ab plane": 2.0, "along c": 0.52}, "hole_density_of_states_mass_mₑ": 2.6, "effective_density_of_valence_states_at_300_K_per_cm3": 1e+20, "distance_to_the_next_valence_band_of_its_spin_eV": 0.0}, "structure": {"cell": {"a": 4.033, "c": 19.005}, "sites": [["Li", "3a", 0, 0, 0], ["Gd", "3a", 0, 0, 0.4962], ["Se", "3a", 0, 0, 0.2525], ["S", "3a", 0, 0, 0.7513]], "relaxed_in": "r²SCAN", "starting_structure": "a calculated one from the Open Quantum Materials Database"}, "ground_state": {"method": "r²SCAN", "program": "dft", "energy_above_hull_meV_per_atom": 4, "magnetic_order": "antiferromagnetic"}, "notes_on_the_results": {"notes": ["Two bands of one spin meet at the conduction bottom, to within 5 meV."]}, "run_times": {"this_property": ["r²SCAN single point with band energies, 7 runs (16 atoms, 128 k-points, spin-polarised): from 36 s (bands at 1 k-point) to 7.2 min (bands at 320 k-points) on 16 vCPUs (Intel Xeon), summing to 21 min.", "BoltzTraP2, band interpolation and Boltzmann transport (16 atoms, 14 bands, 798 irreducible k-points): 30 s on 4 vCPUs (AMD EPYC).", "Together these used 5.7 vCPU-hours."]}}